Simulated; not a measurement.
{"formula": "Sc3SnC", "space_group": "Pm-3m", "property": "phonon-limited electrical resistivity", "method": {"name": "Harmonic phonons and their coupling to the electrons by linear response in r²SCAN, without spin–orbit coupling, and then the Boltzmann equation, whose result our own script scales to the converged plasma energy", "program": "dft", "known_error": "In our tests it gave 0.35 to 1.6 times the measured resistivities of 37 compounds, and typically 0.85 times."}, "notes": ["The mesh of phonons stands for a supercell 14 Å wide. The electrons' smearing of 0.4 eV, with which the phonons were calculated, can hide a weak charge-density wave. For the sums over the Fermi surface, the phonons and their coupling were interpolated onto a much denser mesh.", "The wire is a square one along an edge of the cubic cell, whose walls scatter every electron diffusely. Wires in other directions may differ: in our two tests on cubic metals, they gave up to 7% more in NiAl, and about twice as much in ReO₃.", "In our tests on 20 superconductors, λ in r²SCAN was typically 1.5 times the value inferred from experiment."], "caution": "Some of these results are doubtful; see the notes after them.", "values": {"resistivity_300K_microohm_cm": 26, "resistivity_rise_300K_percent_per_K": 0.41, "resistivity_77K_microohm_cm": 2.3, "resistivity_of_8nm_wire_along_best_of_three_axes_300K_microohm_cm": 59, "current_weighted_mean_free_path_300K_nm": 8.0, "drude_lifetime_300K_fs": 21, "electronic_thermal_conductivity_by_wiedemann_franz_300K_W_per_m_K": 29, "plasma_energy_eV": 3.0, "root_mean_square_fermi_speed_1e6_m_per_s": 0.35, "states_of_both_spins_at_fermi_level_per_eV_per_atom": 0.52, "electron_phonon_coupling_lambda": 0.19, "transport_electron_phonon_coupling": 0.22, "phonon_energy_below_which_half_of_the_transport_coupling_lies_meV": 27, "phonon_energy_below_which_half_of_the_resistivity_at_77K_lies_meV": 24}, "structure": {"cell": {"a": 4.523}, "sites": [["Sc", "3c", 0, 0.5, 0.5], ["Sn", "1a", 0, 0, 0], ["C", "1b", 0.5, 0.5, 0.5]], "relaxed_in": "r²SCAN", "starting_structure": "a calculated one from the Materials Project"}, "ground_state": {"method": "r²SCAN", "program": "dft", "energy_above_hull_meV_per_atom": 0, "magnetic_order": "none"}, "notes_on_the_results": {"notes": ["In μΩ cm, the resistivity is 1207 times the transport coupling, λ_tr, over the square of the plasma energy in eV, times 0.88 for how fully 300 K excites the phonons, and times 0.97 for the rest: the current favours the states that scatter least, and the bands change within kT of the Fermi level. The rise with temperature and the value at 77 K are by Ziman's formula, which at 77 K lay 10 to 80% above the full Boltzmann equation in our tests.", "The mean free path isn't scaled to the converged plasma energy, and its convergence with the mesh for the Fermi surface wasn't checked. With an eighth of the points on the mesh for the Fermi surface, the resistivity comes out within 1%, and the wire's differs by under 1%. The full mesh's density of states is within 3% of the converged one. The phonons' own mesh wasn't refined. The phonons were calculated directly at none of the wavevectors that would double the primitive cell, so an instability there could be missed."]}, "run_times": {"this_property": ["r²SCAN single point, 2 runs (5 atoms): 6 s (5×5×5 k-mesh) and 6 s (11×11×11 k-mesh) on 4 vCPUs (AMD EPYC).", "r²SCAN relaxation (5 atoms, 500 k-points, 2 steps): 6 s on 4 vCPUs (AMD EPYC).", "r²SCAN DFPT electron–phonon coupling with its ground state, Boltzmann resistivity and Eliashberg equations (5 atoms, 9×9×9 k-mesh, 3×3×3 q-mesh, 22×22×22 fine k- and q-mesh): 19 min on 16 vCPUs (AMD EPYC).", "Together these used 5.1 vCPU-hours."]}}